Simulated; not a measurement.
{"formula": "MgPtZn11", "space_group": "C2/m", "property": "plasma frequency and Fermi velocity", "method": {"name": "r²SCAN", "program": "The DFT code and BoltzTraP2 26.3.1", "known_error": "In our tests on 28 metals, its plasma frequencies missed the measured ones by 13% in the median and were mostly too high, most of all in the magnets Fe and FeSn, at 1.7 and 2.6 times the measured."}, "notes": ["BoltzTraP2 interpolated the bands from 6538 irreducible k-points. The sums over the Fermi surface are at 300 K, without spin–orbit coupling. The plasma frequency is Drude's, unscreened. All electrons are taken to have one mean free path λ, which isn't calculated. Correlations that make electrons heavier are left out."], "values": {"plasma_frequency_eV": 6.1, "rms_fermi_velocity_1e5_m_per_s": 8.65, "resistivity_times_mean_free_path_1e-16_ohm_m2": 12.3, "lowest_plasma_frequency_eV": 5.69, "highest_plasma_frequency_eV": 6.61, "resistivity_times_mean_free_path_along_best_axis_1e-16_ohm_m2": 10.8, "resistivity_times_mean_free_path_along_worst_axis_1e-16_ohm_m2": 13.3}, "structure": {"cell": {"a": 5.139, "b": 12.6, "c": 6.531, "beta": 112.09}, "sites": [["Mg", "2a", 0, 0, 0], ["Pt", "2c", 0, 0, 0.5], ["Zn", "2d", 0, 0.5, 0.5], ["Zn", "4e", 0.25, 0.25, 0], ["Zn", "8j", 0.1054, 0.3892, 0.2143], ["Zn", "8j", 0.1688, 0.1742, 0.3528]], "relaxed_in": "r²SCAN", "starting_structure": "a calculated one from the Alexandria database"}, "ground_state": {"method": "r²SCAN", "program": "dft", "energy_above_hull_meV_per_atom": 55, "magnetic_order": "none"}, "notes_on_the_results": {"notes": ["The plasma frequency is 6.61 eV at 3° from a, 5.97 along b and 5.69 at 3° from the normal to the ab plane, with a root mean square of 6.10. On their own k-mesh, these sums have 0.29 states per eV and atom at the Fermi level.", "The resistivity times λ is 10.8 × 10⁻¹⁶ Ω m² at 8° from a and 13.3 across that direction, with a harmonic mean of 12.3."]}, "run_times": {"this_property": ["r²SCAN single point with band energies, 13 runs (13 atoms, 240 k-points): from 14 s (bands at 318 k-points) to 52 s (bands at 1,635 k-points) on 16 vCPUs (AMD EPYC), summing to 6.8 min.", "BoltzTraP2, band interpolation and Boltzmann transport, 4 runs (13 atoms, 7 bands): from 10 s (125 irreducible k-points) to 51 s (2,390 irreducible k-points) on 4 vCPUs (AMD EPYC), summing to 1.7 min.", "BoltzTraP2, band interpolation and Boltzmann transport (13 atoms, 7 bands, 6,538 irreducible k-points): 1.9 min on 32 vCPUs (AMD EPYC).", "Together these used 2.9 vCPU-hours."]}}